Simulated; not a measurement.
{"molecule": "CoI2", "what": "The cross section and rate for the ionisation of cobalt diiodide by electrons, with its polarisability, in the gas", "formula": "CoI2", "about": "Each species is calculated as one molecule in vacuum, in its lowest form found. Molecules are chosen to fill series, and some have never been made.", "series": ["The ions of MI2, in the gas", "The ions of CoX2, in the gas", "The ions of CoIₙ, in the gas"], "method": {"structure": "The lowest form found of the neutral, a quartet, from starts that the learned potential OrbMol-v2 proposed. It was relaxed in ωB97X-D3(BJ), in PySCF.", "cross_section": "The binary-encounter-Bethe (BEB) model of Kim and Rudd (Phys. Rev. A 50, 3954), a formula with no fitted constant, on the binding and kinetic energies of Hartree–Fock orbitals from PySCF 2.15.1. Those are in def2-TZVP. The level with the largest share (69%) of the orbital that ωB97X-D3(BJ)'s ion lacks is moved to ωB97M-V's vertical ionisation energy, as is any that lies above that, and the others keep Hartree–Fock's energies, which are often too deep. The rates depend strongly on those levels, so they're rougher than the peak. It's the total over all the ions that a collision gives, but leaves out excitation followed by autoionisation. Orbitals of like energies are listed together. Atoms beyond Ne have that basis uncontracted, and SBKJC core potentials, after Huo and Kim (Chem. Phys. Lett. 319, 576). Ionisation from those cores is left out.", "on_G₀W₀'s_levels": "The same sum, on ωB97X-D3(BJ)'s orbitals in that basis, with their binding energies from PySCF's G₀W₀ (density-fitted, by analytic continuation), and with no level moved. Each estimates a band of the photoelectron spectrum, without spin–orbit coupling, though beyond about 20 eV a real band often breaks up into satellites. Levels that DFT puts deeper than 40 eV only keep DFT's energies, and are marked so. A level's make-up is Löwdin's, in the free atoms' orbitals. Each spin has levels of its own, which only roughly stand for the ion's multiplets.", "dipole_and_polarisability": "ωB97M-V without its VV10 term, in PySCF, with all electrons in x2c-TZVPPall and diffuse functions. The polarisability is the electronic part alone, from the dipole in small static fields."}, "checks_against_measurements": ["On 1 measured peak cross section of a transition metal's compound, BEB on Hartree–Fock's levels is off by 0.30 Å² (2.0%), but that is too few to judge. BEB on G₀W₀'s levels is off by 9.7%.", "The rates, and the cross sections away from the peak, aren't checked.", "On 23 measured first photoelectron bands of transition metals' compounds (mostly closed shells), G₀W₀ is off by a mean of 0.25 eV (2.6%) and at most 0.7 eV, which passes the limit of 5% that was set beforehand. Their deeper levels aren't checked.", "On 16 measured polarisabilities (of hydrides, halides, three metallocenes and OsO4), ωB97M-V is off by a mean of 0.31 Å³ (3.6%), which passes the limit of 6% that was set beforehand, as do its trends. It had no case like this one, so this counts as unchecked."], "vertical_ionisation_energy_eV": {"ωB97M-V": 9.7, "PBE0-D3(BJ)": 9.26, "r²SCAN-D4": 8.84, "B2GP-PLYP-D3(BJ)": 9.01, "CCSD(T)": 9.45}, "Hartree–Fock_orbitals_[binding_eV,kinetic_eV,electrons]": [[10.3, 16.9, 2], [10.5, 14.2, 2], [10.6, 12.4, 4], [11.3, 15.9, 2], [12.1, 29.9, 1], [12.5, 22.0, 1], [17.4, 181.1, 1, "moved to the ionisation energy"], [17.7, 213.5, 1], [20.2, 191.8, 1], [20.6, 224.2, 1], [22.1, 224.6, 3], [24.1, 10.9, 2], [24.6, 16.4, 1], [24.8, 28.3, 1], [79.6, 114.1, 3], [89.7, 116.5, 3], [123.7, 60.2, 1], [132.2, 61.0, 1]], "BEB_cross_section_Å²": {"10 eV": 0.00538, "12 eV": 1.19, "15 eV": 3.9, "20 eV": 7.26, "30 eV": 10.9, "50 eV": 13.1, "70 eV": 13.0, "100 eV": 12.0, "200 eV": 9.11, "500 eV": 5.29, "1000 eV": 3.22}, "its_peak": {"eV": 58, "Å²": 13.1}, "BEB_rate_coefficient_for_Maxwellian_electrons_m³_per_s": {"kT = 2 eV": {"value": 5.9e-16, "with_the_methods'_highest_and_lowest_ionisation_energies": [5.9e-16, 6.1e-16]}, "kT = 3 eV": {"value": 4.6e-15, "with_the_methods'_highest_and_lowest_ionisation_energies": [4.6e-15, 4.6e-15]}, "kT = 5 eV": {"value": 2.6e-14, "with_the_methods'_highest_and_lowest_ionisation_energies": [2.6e-14, 2.7e-14]}, "kT = 10 eV": {"value": 1.2e-13, "with_the_methods'_highest_and_lowest_ionisation_energies": [1.2e-13, 1.2e-13]}}, "on_G₀W₀'s_levels": {"G₀W₀_levels_[binding_eV,kinetic_eV,electrons,make-up]": [[10.0, 23.7, 2, "97% I 5p"], [10.1, 12.7, 2, "98% I 5p"], [10.3, 28.6, 2, "86% I 5p"], [10.4, 12.8, 2, "99% I 5p"], [10.8, 79.7, 1, "43% I 5p, 29% Co 3d"], [10.9, 16.3, 2, "97% I 5p"], [11.6, 46.8, 1, "57% I 5p, 26% Co 4s"], [12.2, 214.2, 1, "100% Co 3d"], [13.0, 130.2, 1, "63% Co 3d, 30% I 5p"], [14.3, 222.6, 1, "100% Co 3d"], [14.5, 175.5, 1, "81% Co 3d"], [15.1, 218.1, 3, "98% Co 3d"], [21.1, 11.1, 2, "99% I 5s"], [21.2, 13.1, 1, "86% I 5s"], [21.4, 14.4, 1, "85% I 5s"], [70.1, 114.0, 3, "100% Co 3p", "DFT's"], [74.4, 115.6, 3, "100% Co 3p", "DFT's"], [108.3, 60.0, 1, "99% Co 3s", "DFT's"], [112.4, 60.6, 1, "99% Co 3s", "DFT's"]], "BEB_cross_section_Å²": {"10 eV": 0.0049, "12 eV": 1.43, "15 eV": 4.03, "20 eV": 7.37, "30 eV": 11.3, "50 eV": 13.6, "70 eV": 13.7, "100 eV": 12.8, "200 eV": 9.92, "500 eV": 5.85, "1000 eV": 3.58}, "its_peak": {"eV": 60, "Å²": 13.8}, "BEB_rate_coefficient_for_Maxwellian_electrons_m³_per_s": {"kT = 2 eV": 6.5e-16, "kT = 3 eV": 4.9e-15, "kT = 5 eV": 2.8e-14, "kT = 10 eV": 1.2e-13}, "agreement": "Its first level, at 9.97 eV, is 1% above ωB97M-V's vertical ionisation energy without its spin–orbit shift. Its peak is 5% above that on Hartree–Fock's levels, and its rate at kT = 3 eV is 6% above theirs."}, "in_ωB97M-V": {"dipole_moment_D": 0.0, "mean_polarisability_Å³": 15.3}, "atoms_in_ωB97X-D3(BJ)_Å": "Co 0.000 0.000 0.000; I 2.249 -0.203 0.825; I -2.249 0.203 -0.825", "run_times": ["ωB97X-D3(BJ) relaxations of a neutral species, with its vibrations, and its single points in four functionals and with spin–orbit coupling, and its ions at that structure, its Hartree–Fock orbitals and its dipole in small fields, in PySCF (3 atoms): 819 s on 4 vCPUs (AMD EPYC).", "ωB97X-D3(BJ) single points of a neutral and its cation, with the neutral's Hartree–Fock orbitals and G0W0 levels, in PySCF (3 atoms): 149 s on 4 vCPUs (AMD EPYC)."]}